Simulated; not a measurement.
{"material": "C2/m CuAl(001) on P4₂/mnm CoGa₃(001)", "family": "joints between two conductors", "design": {"substrate": "CoGa3", "film": "CuAl", "fit": 1}, "method": "One abrupt interface between two stoichiometric slabs in vacuum, at 0 K, with the film strained to the substrate. Indices are on the axes of each space group's standard setting. Each crystal was relaxed beforehand in r²SCAN+rVV10 in VASP. The learned potential PET-MAD ranked its faces and endings, and with D3 chose the arrangement, and but for magnetic metals and some other magnets set the film's thinning and inner displacements and each slab's far face, which DFT holds as they are. r²SCAN+rVV10 in our DFT code (PAW, 480 eV, dipole correction) relaxed up to 6 Å on each side of the interface, and the same atoms of each slab alone, for up to three pairs of endings. The values are those of the pair with the highest work of separation less the cost of its two cuts, which is the potential's less what the bare slabs gain in DFT.", "check_against_measurements": {"summary": "The works were compared with published values for 30 pairs. The 6 pairs of solid elements, whose values rest on estimated surface energies, were 0.27 J/m² off (root mean square), but the 24 of a metal on a carbide, nitride or boride, mostly measured as liquid drops and then raised by 28% (the median by which the solid metals' calculated surface energies exceed their liquids' measured surface tensions), were 1.3 J/m² too high on average, and their differences hardly beat predicting none (1.15 against 1.26 J/m²). The work functions of 41 faces, nearly all of elements, were 0.31 eV off, and 0.11 eV too low on average. Works between other compounds, and the distance, are unchecked. About a fifth of the library was added after this comparison: most of its magnets, ordered alloys and semimetals, every crystal of over 24 atoms, and those with Pr, Nd or a noble gas.", "properties": {"work of separation": {"bar": "missed, with an error in a change of 1.18 J/m², against a bar of 0.45 and 1.44 for predicting no change", "least_change_taken_as_resolved": "1.45 J/m²"}, "contact potential": {"bar": "missed, with an error in a change of 0.41 eV, against a bar of 0.30 and 0.82 for predicting no change", "least_change_taken_as_resolved": "0.45 eV"}}}, "warnings": ["Nothing tests how far the two crystals would react in time, or whether this interface could be grown. Other faces, endings or oxygen contents can give very different values."], "caution": "Some of these results are doubtful; see the notes after them.", "substrate": {"formula": "CoGa3", "space_group": "P4_2/mnm", "lattice_lengths_A": [6.161, 6.161, 6.355], "face": "(001)", "cells_in_the_ending": 1, "outer_planes_before_relaxing": "Co₂Ga₂, Ga₄ at 1.6 Å", "on_the_relaxed_bare_face": "each element's outermost atom lies at a depth of 0.0 Å for Ga and 0.4 Å for Co", "bare_work_function_eV": 4.67}, "film": {"formula": "CuAl", "space_group": "C2/m", "lattice_lengths_A": [11.932, 4.062, 6.834], "face": "(001)", "cells_in_the_ending": 1, "outer_planes_before_relaxing": "Cu₂, Al₂ at 1.4 Å, Al at 1.7 Å, Cu₂ at 3.0 Å", "on_the_relaxed_bare_face": "each element's outermost atom lies at a depth of 0.0 Å for Cu and 1.0 Å for Al", "note": "The lattice lengths are the unstrained crystal's, and the bare levels the strained film's.", "bare_work_function_eV": 4.5}, "fit": "3 cells of CuAl(001) on 2 of CoGa₃(001), with [130] along [110], in 75.9 Å² and 154 atoms; the film is strained by +3.3% and +1.1% in the plane and −1.6% along its normal", "values": {"work_of_separation_J_per_m2": 2.85, "shortest_distance_across_A": 2.4, "contact_potential_eV": -0.17}, "standard_errors": {}, "definitions": {"work_of_separation_J_per_m2": "The energy to part the interface into two relaxed slabs, with the film still strained.", "shortest_distance_across_A": "The shortest distance between an atom of the substrate and one of the film.", "contact_potential_eV": "The film's work function less the substrate's, on the bare faces that join."}, "search": ["the learned potential PET-MAD, with D3's dispersion, relaxed 108 placings of 9 pairs of endings, and has a work of separation of 3.10 J/m² for this one", "CoGa₃ ends, before relaxing and in one cell of its face, in Co₂Ga₂, Ga₄ at 1.6 Å", "CuAl ends, before relaxing and in one cell of its face, in Cu₂, Al₂ at 1.4 Å, Al at 1.7 Å, Cu₂ at 3.0 Å"], "other_endings": ["in the same DFT with CoGa₃ ending in Ga₂, Co₂Ga₂ at 1.6 Å (the cut goes through a plane of Ga₄, and leaves it partly filled, with Ga₂), which ranks 0.43 J/m² behind: contact potential +0.22 eV and work of separation 2.36 J/m², with a bare work function of 4.28 eV for CoGa₃ and Cu–Ga nearest across (its joined cell's furthest atom, of Ga, moved 0.81 Å; less sure, for a rearranged bare slab)", "in the same DFT with CuAl ending in Cu₂, CuAl₂ at 1.3 Å, Cu₂ at 2.7 Å, which ranks 0.44 J/m² behind: contact potential +0.18 eV and work of separation 2.55 J/m², with a bare work function of 4.85 eV for CuAl and Cu–Ga nearest across (its joined cell's furthest atom, of Cu, moved 0.83 Å)"], "bonding": "shortest distance across 2.40 Å (Cu–Ga, the film's atom first); contacts within 1.17 times their covalent radii and 0.7 Å of both atoms' shortest: Cu–Ga 23.7 per nm² at 2.40–2.93 Å, Al–Co 10.5 per nm² at 2.41–2.85 Å, Cu–Co 10.5 per nm² at 2.42–2.77 Å, Al–Ga 7.9 per nm² at 2.63–2.84 Å", "structure": {"cell_A": [[6.161, 6.161, 0.0], [-6.161, 6.161, 0.0], [0.0, 0.0, 40.32]], "symbols": "Ga Ga Ga Ga Co Co Ga Ga Ga Ga Ga Ga Co Co Ga Ga Ga Ga Ga Ga Co Co Ga Ga Ga Ga Ga Ga Co Co Ga Ga Ga Ga Ga Ga Co Co Ga Ga Ga Ga Ga Ga Co Co Ga Ga Ga Ga Ga Ga Co Co Ga Ga Ga Ga Ga Ga Co Co Ga Ga Al Cu Al Cu Cu Al Al Al Cu Cu Al Cu Al Cu Cu Al Al Al Cu Cu Al Cu Al Cu Cu Al Al Al Cu Cu Al Cu Al Cu Cu Al Al Al Cu Cu Al Cu Al Cu Cu Al Al Al Cu Cu Al Cu Al Cu Cu Al Al Al Cu Cu Al Cu Al Cu Cu Al Al Al Cu Cu Al Cu Al Cu Cu Al Al Al Cu Cu Al Cu Al Cu Cu Al Al Al Cu Cu", "substrate_atoms": 64, "positions_from_the_learned_potential_A": [[0.85, 5.33, 6.7], [-0.85, 7.0, 6.69], [4.17, 4.17, 6.68], [-4.17, 8.15, 6.7], [-2.14, 8.29, 8.1], [2.14, 4.02, 8.11], [-0.0, 3.08, 8.04], [-3.07, 6.16, 8.04], [-4.03, 8.29, 9.65], [-2.12, 10.19, 9.64], [-0.95, 7.11, 9.77], [0.95, 5.21, 9.77], [-0.96, 11.37, 11.31], [0.96, 0.96, 11.31], [0.0, 3.08, 11.31], [-3.08, 6.16, 11.31], [0.99, 5.27, 12.86], [-0.96, 7.09, 12.82], [4.01, 4.08, 13.0], [2.14, 2.15, 12.93], [-2.14, 8.25, 14.44], [2.13, 4.07, 14.5], [-0.04, 3.23, 14.45], [-3.0, 6.1, 14.56], [1.97, 1.98, 15.75], [-2.28, 9.91, 16.23], [-1.12, 7.19, 16.39], [1.01, 5.29, 16.23], [5.1, 5.48, 17.15], [-5.14, 6.89, 17.48], [0.64, 3.1, 17.9], [-3.09, 5.83, 17.95], [-5.32, 5.33, 6.7], [5.31, 7.0, 6.69], [-1.99, 4.17, 6.68], [1.99, 8.15, 6.7], [4.02, 8.29, 8.1], [2.14, 10.18, 8.11], [-0.0, 9.24, 8.04], [3.09, 6.16, 8.04], [2.13, 8.29, 9.65], [-2.12, 4.03, 9.64], [5.21, 7.11, 9.77], [0.95, 11.38, 9.77], [-0.96, 5.2, 11.31], [0.96, 7.12, 11.31], [0.0, 9.24, 11.31], [3.08, 6.16, 11.31], [0.97, 11.35, 12.8], [5.27, 7.05, 12.95], [-2.2, 4.03, 12.92], [2.14, 8.2, 13.02], [-2.15, 2.21, 14.45], [2.07, 10.17, 14.54], [-0.04, 9.16, 14.56], [3.58, 6.02, 14.97], [2.1, 8.18, 15.95], [-2.11, 4.06, 16.07], [-1.04, 1.54, 16.42], [-5.73, 5.79, 15.26], [-0.84, 5.09, 17.85], [0.81, 7.19, 17.69], [1.14, 10.4, 17.12], [3.07, 6.73, 18.0], [-3.01, 5.32, 33.64], [1.75, 9.43, 33.62], [0.37, 3.27, 33.44], [-2.14, 3.27, 32.53], [-0.56, 5.32, 32.47], [1.62, 9.43, 31.17], [-2.44, 5.32, 30.94], [-0.43, 3.26, 30.69], [-4.4, 5.32, 29.52], [-2.73, 3.27, 29.47], [1.01, 5.32, 28.24], [-0.46, 3.26, 28.21], [-1.92, 5.32, 28.17], [-4.34, 5.31, 26.95], [-2.67, 3.28, 26.87], [-0.51, 3.25, 25.67], [1.56, 9.43, 25.45], [-2.53, 5.34, 25.23], [-0.38, 5.31, 24.02], [1.3, 3.28, 23.94], [-1.06, 3.27, 22.6], [-2.6, 5.34, 22.76], [2.05, 9.41, 22.61], [-0.26, 5.38, 21.45], [1.41, 3.3, 21.35], [-2.54, 4.94, 20.35], [3.6, 8.28, 20.52], [1.31, 8.95, 19.45], [-2.64, 3.33, 18.42], [-0.57, 3.45, 19.99], [3.15, 7.37, 33.64], [1.75, 5.32, 33.62], [0.37, 11.48, 33.44], [4.03, 5.32, 32.53], [-0.56, 1.21, 32.47], [1.62, 5.32, 31.17], [3.72, 7.37, 30.94], [-0.43, 11.48, 30.69], [1.76, 7.37, 29.52], [3.43, 5.32, 29.47], [1.01, 1.21, 28.24], [-0.46, 11.48, 28.21], [4.24, 7.37, 28.17], [1.82, 7.36, 26.95], [3.5, 5.33, 26.87], [-0.51, 11.46, 25.67], [1.56, 5.32, 25.45], [3.63, 7.39, 25.23], [-0.38, 1.2, 24.02], [-4.86, 5.33, 23.94], [5.17, 5.3, 22.85], [3.55, 7.3, 22.74], [1.95, 5.32, 22.79], [-0.41, 1.08, 21.39], [-4.84, 5.33, 21.38], [3.58, 5.58, 20.75], [-0.18, 11.34, 19.39], [1.17, 5.29, 19.35], [3.42, 4.45, 18.64], [-0.96, 1.28, 18.88], [3.15, 3.27, 33.64], [-4.41, 7.37, 33.62], [0.37, 7.37, 33.44], [-2.14, 7.37, 32.53], [-0.56, 9.43, 32.47], [-4.54, 7.37, 31.17], [-2.44, 9.43, 30.94], [-0.43, 7.37, 30.69], [1.76, 3.27, 29.52], [-2.73, 7.37, 29.47], [1.01, 9.43, 28.24], [-0.46, 7.37, 28.21], [-1.92, 9.43, 28.17], [1.82, 3.26, 26.95], [-2.67, 7.39, 26.87], [-0.51, 7.35, 25.67], [-4.61, 7.37, 25.45], [-2.53, 9.45, 25.23], [-0.38, 9.41, 24.02], [1.3, 7.38, 23.94], [-1.1, 7.41, 22.56], [-2.58, 9.52, 22.7], [-4.06, 7.4, 22.6], [-0.26, 9.49, 21.33], [1.37, 7.27, 21.3], [-2.52, 8.89, 20.37], [-0.79, 7.04, 19.51], [-4.68, 7.31, 19.82], [-3.16, 8.27, 18.09], [-0.8, 9.18, 18.2]], "relaxed_positions_A": [[0.85, 5.33, 6.7], [-0.85, 7.0, 6.69], [4.17, 4.17, 6.68], [-4.17, 8.15, 6.7], [-2.14, 8.29, 8.1], [2.14, 4.02, 8.11], [-0.0, 3.08, 8.04], [-3.07, 6.16, 8.04], [-4.03, 8.29, 9.65], [-2.12, 10.19, 9.64], [-0.95, 7.11, 9.77], [0.95, 5.21, 9.77], [-0.96, 11.37, 11.31], [0.96, 0.96, 11.31], [0.0, 3.08, 11.31], [-3.08, 6.16, 11.31], [1.0, 5.25, 12.84], [-0.94, 7.1, 12.83], [4.02, 4.08, 12.99], [2.14, 2.15, 12.93], [-2.15, 8.25, 14.43], [2.11, 4.06, 14.48], [-0.06, 3.2, 14.46], [-2.96, 6.08, 14.6], [1.99, 2.0, 15.78], [-2.32, 9.95, 16.23], [-1.16, 7.19, 16.41], [0.94, 5.23, 16.2], [5.14, 5.46, 17.16], [-5.15, 6.93, 17.5], [0.54, 3.08, 17.91], [-3.11, 5.88, 17.99], [-5.32, 5.33, 6.7], [5.31, 7.0, 6.69], [-1.99, 4.17, 6.68], [1.99, 8.15, 6.7], [4.02, 8.29, 8.1], [2.14, 10.18, 8.11], [-0.0, 9.24, 8.04], [3.09, 6.16, 8.04], [2.13, 8.29, 9.65], [-2.12, 4.03, 9.64], [5.21, 7.11, 9.77], [0.95, 11.38, 9.77], [-0.96, 5.2, 11.31], [0.96, 7.12, 11.31], [0.0, 9.24, 11.31], [3.08, 6.16, 11.31], [0.97, 11.33, 12.79], [5.29, 7.02, 12.99], [-2.21, 4.02, 12.92], [2.12, 8.23, 13.02], [-2.17, 2.19, 14.46], [2.07, 10.17, 14.55], [-0.08, 9.24, 14.69], [3.52, 6.03, 14.95], [2.03, 8.17, 15.95], [-2.14, 4.02, 16.09], [-1.08, 1.53, 16.46], [-5.71, 5.86, 15.24], [-0.88, 5.09, 17.88], [0.78, 7.07, 17.66], [1.18, 10.48, 17.12], [3.06, 6.79, 17.98], [-3.01, 5.3, 33.75], [1.75, 9.41, 33.73], [0.37, 3.25, 33.55], [-2.14, 3.25, 32.64], [-0.56, 5.3, 32.58], [1.62, 9.41, 31.29], [-2.44, 5.3, 31.05], [-0.43, 3.25, 30.8], [-4.4, 5.3, 29.63], [-2.74, 3.25, 29.58], [1.01, 5.3, 28.36], [-0.46, 3.25, 28.32], [-1.93, 5.3, 28.28], [-4.35, 5.29, 27.06], [-2.67, 3.26, 26.99], [-0.51, 3.23, 25.78], [1.55, 9.41, 25.56], [-2.54, 5.32, 25.34], [-0.38, 5.29, 24.13], [1.3, 3.26, 24.06], [-1.06, 3.28, 22.69], [-2.59, 5.34, 22.84], [2.04, 9.41, 22.74], [-0.24, 5.38, 21.5], [1.36, 3.22, 21.5], [-2.5, 4.97, 20.38], [3.58, 8.35, 20.6], [1.36, 8.76, 19.26], [-2.57, 3.33, 18.46], [-0.55, 3.42, 20.06], [3.15, 7.36, 33.75], [1.75, 5.3, 33.73], [0.37, 11.46, 33.55], [4.02, 5.3, 32.64], [-0.56, 1.19, 32.58], [1.62, 5.3, 31.29], [3.72, 7.36, 31.05], [-0.43, 11.46, 30.8], [1.76, 7.36, 29.63], [3.42, 5.3, 29.58], [1.01, 1.19, 28.36], [-0.46, 11.46, 28.32], [4.23, 7.36, 28.28], [1.81, 7.35, 27.06], [3.49, 5.31, 26.99], [-0.51, 11.44, 25.78], [1.55, 5.3, 25.56], [3.63, 7.38, 25.34], [-0.38, 1.18, 24.13], [-4.86, 5.31, 24.06], [5.22, 5.25, 22.85], [3.57, 7.31, 22.85], [1.98, 5.3, 22.85], [-0.38, 1.12, 21.49], [-4.79, 5.34, 21.44], [3.62, 5.71, 20.74], [-0.07, 11.26, 19.4], [1.18, 5.27, 19.35], [3.48, 4.52, 18.65], [-0.99, 1.17, 18.99], [3.15, 3.25, 33.75], [-4.41, 7.36, 33.73], [0.37, 7.36, 33.55], [-2.14, 7.36, 32.64], [-0.56, 9.41, 32.58], [-4.54, 7.36, 31.29], [-2.44, 9.41, 31.05], [-0.43, 7.35, 30.8], [1.76, 3.25, 29.63], [-2.74, 7.36, 29.58], [1.01, 9.41, 28.36], [-0.46, 7.35, 28.32], [-1.93, 9.41, 28.28], [1.81, 3.24, 27.06], [-2.67, 7.37, 26.99], [-0.51, 7.34, 25.78], [-4.61, 7.36, 25.56], [-2.54, 9.43, 25.34], [-0.38, 9.4, 24.13], [1.3, 7.37, 24.06], [-1.07, 7.4, 22.63], [-2.57, 9.47, 22.8], [-4.05, 7.37, 22.74], [-0.17, 9.41, 21.3], [1.42, 7.27, 21.36], [-2.53, 9.03, 20.39], [-0.79, 7.05, 19.51], [-4.68, 7.33, 19.86], [-3.19, 8.35, 18.12], [-0.8, 9.15, 18.16]], "largest_force_eV_per_A": 0.035}, "notes_on_the_results": {"warnings": ["The joined cell has rearranged, moving an atom of Ga in CoGa₃ by 1.8 Å and an atom of Cu in CuAl by 2.4 Å, and another search could end elsewhere."]}, "run_times": ["structure search with the learned potential PET-MAD and D3 (154 atoms): 786 s on 16 vCPUs (AMD EPYC).", "r²SCAN+rVV10 relaxation of a slab in our DFT code, 7 runs (64 to 154 atoms): 58 to 404 s each on 16 vCPUs (AMD EPYC).", "r²SCAN+rVV10 single point of a slab in our DFT code, 7 runs (64 to 154 atoms): 55 to 515 s each on 16 vCPUs (AMD EPYC)."]}